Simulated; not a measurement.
{"formula": "CaRuO4", "space_group": "I4_1/amd", "property": "phonon spectrum", "method": {"name": "harmonic phonons by finite displacements in r²SCAN", "program": "The DFT code for the forces and phonopy 4.13 for the interpolation, with our own scripts for the force constants and sums", "known_error": "In our tests of r²SCAN on magnetic insulators, mostly with a U, the highest optical frequency at Γ, without any longitudinal shift, was typically 1% from the measured one and at worst 35% (17 crystals), and the entropy, which lacks the spins' part, up to 22% too low (4)."}, "notes": ["The force constants are from frozen waves at 4 distinct wavevectors, on a superlattice that is at least 12 Å across.", "The LO–TO splitting is from Born charges and ε∞ found by perturbation theory with PBEsol+U, on the crystal as relaxed in PBEsol+U, with a U of 3.5 eV on Ru, so the longitudinal modes and the highest frequency are less sure than the rest.", "The sums over the modes are given whether or not the crystal survives to each temperature, and leave out anharmonicity, thermal expansion and the spins' part.", "An instability between the calculated wavevectors could be missed, as could a weak one to a uniform strain.", "The Debye temperature is that of a Debye spectrum with the same mean frequency, and can lie far from the usual one, which rests on the sound waves.", "The dispersion's lines are in the reciprocal axes of the conventional cell, and run from Γ up to the wave that doubles the primitive cell. A point with * is interpolated, which is least sure for the lowest branches, and can make a real mode imaginary. At ζ = 0 the longitudinal modes have their shift for that direction.", "Wavevectors q are in the reciprocal axes of the conventional cell.", "The remaining notes are on the crystal's structure and ground state.", "r²SCAN can choose the wrong magnetic order, or give one to a crystal that really has none."], "caution": "The crystal's structure or ground state is in some doubt; see the notes after the results.", "structure": {"origin_choice": 2, "cell": {"a": 7.367, "c": 6.514}, "sites": [["Ca", "4a", 0, 0.75, 0.125], ["Ru", "4b", 0, 0.25, 0.375], ["O", "16h", 0, 0.0651, 0.2021]], "relaxed_in": "r²SCAN", "starting_structure": "a calculated one from the Alexandria database"}, "values": {"has_imaginary_modes": false, "highest_frequency_cm-1": 888, "optical_frequencies_at_gamma_cm-1": [49, 91, 91, 112, 112, 121, 139, 145, 165, 165, 205, 205, 207, 209, 225, 225, 236, 236, 271, 274, 282, 282, 284, 306, 365, 775, 775, 800, 801, 803, 803, 855, 884], "frequencies_at_zone_boundary_cm-1": {"q = (0, 0, 1)": [46, 46, 90, 90, 104, 104, 133, 133, 137, 137, 151, 151, 188, 188, 198, 198, 233, 233, 234, 234, 235, 235, 276, 276, 276, 276, 335, 335, 768, 768, 816, 816, 844, 844, 865, 865], "q = (1/2, 1/2, 0)": [66, 66, 99, 99, 111, 111, 111, 111, 139, 139, 167, 167, 174, 174, 193, 193, 202, 202, 241, 241, 245, 245, 275, 275, 298, 298, 341, 341, 780, 780, 810, 810, 840, 840, 865, 865], "q = (1/2, 0, 1/2)": [70, 74, 87, 88, 89, 89, 120, 141, 143, 156, 174, 188, 190, 196, 205, 208, 219, 219, 229, 235, 245, 256, 269, 276, 280, 307, 327, 343, 775, 780, 781, 806, 807, 860, 870, 881]}, "dispersion_cm-1": {"(ζ, 0, 0)": {"ζ = 0": [0, 0, 0, 49, 91, 91, 112, 112, 121, 139, 145, 165, 166, 205, 207, 209, 219, 225, 225, 236, 271, 274, 282, 282, 284, 285, 306, 365, 775, 800, 801, 803, 803, 842, 855, 884], "ζ = 1/2*": [38, 46, 87, 91, 93, 101, 121, 126, 135, 146, 159, 162, 166, 187, 193, 198, 209, 220, 226, 238, 252, 256, 270, 282, 283, 304, 323, 353, 774, 784, 804, 811, 828, 846, 859, 875], "ζ = 1": [46, 46, 90, 90, 104, 104, 133, 133, 137, 137, 151, 151, 188, 188, 198, 198, 233, 233, 234, 234, 235, 235, 276, 276, 276, 276, 335, 335, 768, 768, 816, 816, 844, 844, 865, 865]}, "(ζ, ζ, 0)": {"ζ = 0": [0, 0, 0, 49, 91, 91, 112, 112, 121, 139, 145, 165, 166, 205, 207, 209, 219, 225, 225, 236, 271, 274, 282, 282, 284, 285, 306, 365, 775, 800, 801, 803, 803, 842, 855, 884], "ζ = 1/4*": [29, 44, 73, 73, 90, 103, 118, 130, 131, 137, 145, 153, 173, 198, 202, 207, 212, 217, 225, 230, 262, 262, 278, 280, 289, 294, 319, 359, 776, 789, 804, 812, 817, 844, 857, 878], "ζ = 1/2": [66, 66, 99, 99, 111, 111, 111, 111, 139, 139, 167, 167, 174, 174, 193, 193, 202, 202, 241, 241, 245, 245, 275, 275, 298, 298, 341, 341, 780, 780, 810, 810, 840, 840, 865, 865]}, "(0, 0, ζ)": {"ζ = 0": [0, 0, 0, 49, 91, 91, 112, 112, 121, 145, 165, 165, 205, 205, 207, 209, 225, 225, 236, 236, 258, 274, 282, 282, 284, 306, 308, 365, 775, 775, 801, 803, 803, 855, 866, 884], "ζ = 1/2*": [53, 53, 74, 74, 78, 91, 91, 110, 144, 152, 201, 201, 205, 205, 212, 217, 228, 228, 235, 236, 236, 260, 267, 267, 267, 294, 323, 345, 773, 773, 789, 804, 804, 863, 864, 886], "ζ = 1": [46, 46, 90, 90, 104, 104, 133, 133, 137, 137, 151, 151, 188, 188, 198, 198, 233, 233, 234, 234, 235, 235, 276, 276, 276, 276, 335, 335, 768, 768, 816, 816, 844, 844, 865, 865]}}, "density_of_states": {"bin_width_cm-1": 50, "percent_of_modes": [1, 13, 13, 14, 18, 12, 6, 1, 0, 0, 0, 0, 0, 0, 0, 8, 6, 8]}, "mean_frequency_cm-1": 331, "mean_frequency_by_element_cm-1": {"Ca": 199, "Ru": 232, "O": 389}, "debye_temperature_of_the_mean_frequency_K": 635, "widest_gap_cm-1": 403, "branch_groups": [{"branches": 28, "range_cm-1": [0, 365], "kinetic_energy_percent": {"O": 60, "Ca": 21, "Ru": 18}}, {"branches": 8, "range_cm-1": [768, 888], "kinetic_energy_percent": {"O": 89, "Ru": 11}}], "zero_point_energy_meV_per_atom": 61.6, "vibrational_free_energy_meV_per_atom": {"50 K": 61, "100 K": 59, "200 K": 46, "298 K": 25, "600 K": -77, "1000 K": -268}, "vibrational_entropy_J_per_K_mol_atoms": {"50 K": 2.1, "100 K": 7.4, "200 K": 17.1, "298 K": 24.4, "600 K": 39.5, "1000 K": 51.6}, "isochoric_heat_capacity_J_per_K_mol_atoms": {"50 K": 4.5, "100 K": 10.9, "200 K": 16.9, "298 K": 19.6, "600 K": 23.1, "1000 K": 24.2}, "isochoric_specific_heat_at_298_K_J_per_g_K": 0.574, "mean_on_site_force_constant_N_per_m": {"Ca": 105, "Ru": 686, "O": 222}, "rms_displacement_along_one_axis_at_298_K_Å": {"Ca": 0.104, "Ru": 0.096, "O": 0.133}, "rms_displacement_along_one_axis_at_0_K_Å": {"Ca": 0.051, "Ru": 0.038, "O": 0.07}, "rms_displacement_by_axis_at_298_K_Å": {"Ca": {"c": 0.105, "perpendicular to c": 0.104}, "Ru": {"c": 0.096, "perpendicular to c": 0.096}, "O": {"c": 0.124, "perpendicular to c": 0.138}}}, "ground_state": {"method": "r²SCAN", "program": "dft", "energy_above_hull_meV_per_atom": 57, "magnetic_order": "antiferromagnetic"}, "notes_on_the_results": {"notes": ["The optical frequencies at Γ are without the shift of the longitudinal modes, which takes none above the highest.", "The zone's boundary is listed only where a wave doubles the cell. The softest mode there has 57% of its kinetic energy on Ru, 25% on O and 18% on Ca, and moves the atoms mostly perpendicular to c. Ru moves furthest.", "The forces are those of its calculated antiferromagnetic order at 0 K.", "The remaining notes are on the crystal's structure and ground state.", "Another structure of this formula, one from OQMD in space group Pbcn, lies 53 meV per atom below the crystal.", "Without a U, the gap in r²SCAN of a compound with moments on an open d shell can be several times too narrow.", "The ground state leaves out spin–orbit coupling, which is strong on Ru, and can change or remove the moments, and with them the order and any gap."]}, "run_times": {"this_property": ["r²SCAN single point (12 atoms, 6×6×6 k-mesh, spin-polarised): 33 s on 4 vCPUs (AMD EPYC).", "r²SCAN single point, 27 runs (spin-polarised): from 18 s (12 atoms, 6×6×6 k-mesh) to 47 s (24 atoms, 108 k-points) on 16 vCPUs, summing to 16 min.", "PBEsol+U single point, 5 runs (12 atoms, spin-polarised): from 7 s (3×3×3 k-mesh, light settings) to 21 s (6×6×6 k-mesh) on 4 vCPUs (AMD EPYC), summing to 56 s.", "PBEsol+U search for the lowest filling of the orbitals, 2 runs (12 atoms, 3×3×3 k-mesh, spin-polarised, light settings): 7 s each on 4 vCPUs (AMD EPYC).", "PBEsol+U relaxation (12 atoms, 45 k-points, spin-polarised, 6 steps): 20 s on 4 vCPUs (AMD EPYC).", "PBEsol+U single point with band energies, 3 runs (12 atoms, 6×6×6 k-mesh, spin-polarised): from 23 s (bands at 18 k-points) to 36 s (bands at 60 k-points) on 4 vCPUs (AMD EPYC), summing to 90 s.", "PBEsol+U DFPT permittivity and Born charges with their ground state (12 atoms, 5×5×5 k-mesh, further k-points of its own for the field's response, spin-polarised): 22 s on 16 vCPUs (AMD EPYC).", "phonopy, phonon spectrum and thermal properties from given force constants (12 atoms): 4 s on 4 vCPUs (AMD EPYC).", "phonopy, phonon density of states from given force constants (12 atoms): 3 s on 4 vCPUs (AMD EPYC).", "phonopy, phonon dispersion from given force constants (12 atoms): 2 s on 4 vCPUs (AMD EPYC).", "Together these used 4.6 vCPU-hours."]}}